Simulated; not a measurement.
{"formula": "LiAg2RuF8", "space_group": "P2/m", "property": "band gap", "method": {"name": "HSE06, without phonons or spin–orbit coupling", "program": "dft", "known_error": "In our one test on a magnet of a 4d or 5d metal HSE06's gap was about 2 eV wider than the measured one, and in 44 magnetic insulators of 3d metals it missed by 0.7 eV on average."}, "notes": ["Coordinates of k are in the reciprocal axes of the conventional cell.", "The remaining notes are on the crystal's structure and ground state.", "Without a U, r²SCAN can turn an insulating oxide or halide with moments into a metal.", "r²SCAN can give a metal moments that are too large, or that the real one lacks, and can choose the wrong order."], "caution": "The crystal's structure or ground state is in some doubt; see the notes after the results.", "values": {"band_gap_eV": 0.19, "gap_type": "direct", "valence_top_at": "zone-boundary point k = (0, 0.5, 0.5)", "conduction_bottom_at": "zone-boundary point k = (0, 0.5, 0.5)", "least_direct_gap_eV": 0.19}, "structure": {"cell": {"a": 5.047, "b": 6.986, "c": 4.96, "beta": 97.22}, "sites": [["Li", "1a", 0, 0, 0], ["Ag", "2l", 0.5, 0.2326, 0.5], ["Ru", "1b", 0, 0.5, 0], ["F", "2m", 0.284, 0, 0.2543], ["F", "2n", 0.3134, 0.5, 0.2618], ["F", "4o", 0.1485, 0.3045, 0.8009]], "relaxed_in": "r²SCAN", "starting_structure": "a calculated one from the Alexandria database"}, "ground_state": {"method": "r²SCAN", "program": "dft", "energy_above_hull_meV_per_atom": 60, "band_gap_eV": 0.0, "magnetic_order": "ferromagnetic", "kind_of_order_is_decided_in_this_method": false}, "notes_on_the_results": {"notes": ["Both edges belong to the minority spin.", "The valence bands are as high at the zone-boundary point k = (0, 0, 0.5), to within 0.01 eV.", "The remaining notes are on the crystal's structure and ground state.", "The magnetic order is undecided, since the lowest states are too close to rank with confidence.", "The ground state leaves out spin–orbit coupling, which is strong on Ru, and can change or remove the moments, and with them the order and any gap."]}, "run_times": {"this_property": ["HSE06 single point with band energies, 3 runs (12 atoms, 84 k-points, spin-polarised): from 33 s (bands at 10 k-points) to 85 s (bands at 5 k-points) on 16 vCPUs, summing to 2.9 min.", "PBEsol+U single point, 6 runs (12 atoms, 20 k-points, spin-polarised): 9 to 11 s each on 4 vCPUs (Intel Xeon), summing to 62 s.", "PBEsol+U search for the lowest filling of the orbitals (12 atoms, 20 k-points, spin-polarised, light settings): 93 s on 4 vCPUs (Intel Xeon).", "Together these used 56 vCPU-minutes."]}}